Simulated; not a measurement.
{"formula": "MgCoF6", "space_group": "P-31c", "property": "dielectric response", "method": {"name": "r²SCAN+U (U = 2.3 eV on Co) finite displacements for the vibrations and the Born charges, by forces and Berry phases, and HSE06 perturbation theory for the electronic permittivity, at 0 K, in its magnetic order and averaged over that order's domains", "program": "dft", "known_error": "In our tests of this method on magnetic insulators in which HSE06 gave a value, most of them with a U, the electronic permittivity was typically 5% from the measured one (12 crystals, whose mean errors reached 10%), and the static one typically 7% (15, many measured at room temperature, whose mean errors reached 21%)."}, "notes": ["Perturbation theory here doesn't take r²SCAN with spin, so the electronic permittivity is HSE06's, on the same structure.", "The indices and the reflectance, at normal incidence, hold well below the gap and above the vibrations, and the polarisability is by Clausius and Mossotti's relation. A single permittivity is a mean over directions, and the single index and the reflectance follow from the mean electronic permittivity. The principal indices are listed lowest first, and the birefringence is their spread.", "Tensors have x along a and y in the plane of a and b, and a Born tensor is that of the atom at its site's listed position, with a row for each direction of the field.", "The listed frequencies are harmonic, at Γ and transverse, with each degenerate set given once. Stability away from Γ wasn't calculated.", "The remaining notes are on the crystal's structure and ground state.", "In our tests on five chlorides and bromides, the gap in r²SCAN with a U was up to 1.5 eV too narrow. We have tested no fluoride, whose gap may be several eV too narrow.", "r²SCAN+U can choose the wrong magnetic order, or give one to a crystal that really has none."], "caution": "The crystal's structure or ground state is in some doubt; see the notes after the results.", "structure": {"cell": {"a": 4.778, "c": 8.826}, "sites": [["Mg", "2c", "1/3", "2/3", 0.25], ["Co", "2b", 0, 0, 0], ["F", "12i", 0.0137, 0.3122, 0.1165]], "relaxed_in": "r²SCAN+U (U = 2.3 eV on Co)", "starting_structure": "a calculated one from the Alexandria database"}, "values": {"static_permittivity": 5.53, "electronic_permittivity": 2.64, "ionic_permittivity": 2.88, "refractive_index": 1.63, "principal_refractive_indices": [1.625, 1.625, 1.628], "birefringence": 0.003, "reflectance_below_the_gap": 0.057, "electronic_polarisability_Å3_per_formula_unit": 7.37, "static_permittivity_tensor": [[5.26, 0, 0], [0, 5.26, 0], [0, 0, 6.05]], "electronic_permittivity_tensor": [[2.64, 0, 0], [0, 2.64, 0], [0, 0, 2.65]], "born_charges_e": [{"site": "Mg", "mean": 2.55, "tensor": [[2.41, 0, 0], [0, 2.41, 0], [0, 0, 2.82]]}, {"site": "Co", "mean": 3.07, "tensor": [[3.06, 0.05, 0], [-0.05, 3.06, 0], [0, 0, 3.09]]}, {"site": "F", "mean": -0.94, "tensor": [[-0.52, 0.32, 0.23], [0.16, -1.3, -0.61], [0.12, -0.63, -0.99]]}], "infrared_active_frequencies_cm-1": [113, 222, 246, 254, 301, 308, 373, 397, 413, 614, 615, 622], "permittivity_that_each_adds": [0.07, 0.18, 0.39, 0.55, 0.38, 0.11, 0.02, 0.23, 0.22, 0.24, 0.22, 0.27], "other_optical_frequencies_cm-1": [133, 168, 169, 176, 224, 265, 284, 322, 332, 343, 352, 370, 405, 483, 499, 619, 635, 701], "highest_polar_longitudinal_frequency_cm-1": 716}, "ground_state": {"method": "r²SCAN+U", "program": "dft", "energy_above_hull_meV_per_atom": 11, "magnetic_order": "antiferromagnetic"}, "notes_on_the_results": {"notes": ["Of the 2.88 that the ions add to the mean permittivity, 0.55 comes from the vibration at 254 cm⁻¹ (kinetic energy 58% F and 42% Mg), 0.39 from that at 246 cm⁻¹ (82% F and 18% Mg) and 0.38 from that at 301 cm⁻¹ (45% Mg, 42% F and 14% Co). The lowest vibration that adds 0.1 or more is at 222 cm⁻¹ (93% F), and adds 0.18. The polar vibrations' mean frequency, weighted by what each adds and taken over inverse squares, is 313 cm⁻¹. That leaves out those under 222 cm⁻¹, which together add only 0.07.", "The lowest optical vibration's kinetic energy is 67% F and 33% Co, and the highest one's 63% F and 37% Co.", "The structure's symmetry forbids piezoelectricity.", "For comparison, the crystal was relaxed again and calculated wholly in PBEsol, with a U of 3.32 eV on Co. Its volume there is 1.4% larger. Its gap on the k-mesh is then 1.26 eV. That gives a mean electronic permittivity of 3.12 and a static one of 6.28, with the lowest vibration at 107 cm⁻¹. That relaxation, and any run in PBEsol with phonons or Berry phases, count in this record's times, but not in its values.", "The remaining notes are on the crystal's structure and ground state.", "The crystal lies 11 meV per atom above another structure of this formula, one from the Materials Project in space group R-3."]}, "run_times": {"this_property": ["r²SCAN+U finite-difference Γ-point phonons with their ground state (32 atoms, 54 k-points, spin-polarised): 27 min on 16 vCPUs (Intel Xeon).", "r²SCAN+U single point with Berry-phase polarisation, 25 runs (32 atoms, 96 k-points, spin-polarised): 23 s to 2.3 min each on 16 vCPUs, summing to 40 min.", "HSE06 single point (32 atoms, 16 k-points, spin-polarised): 14 min on 16 vCPUs (Intel Xeon).", "HSE06 DFPT permittivity and Born charges with their ground state (32 atoms, 16 k-points, spin-polarised): 16 min on 32 vCPUs (Intel Xeon).", "PBEsol+U single point, 2 runs (32 atoms, 36 k-points, spin-polarised): 24 s each on 4 vCPUs (Intel Xeon).", "PBEsol+U single point (32 atoms, 108 k-points, spin-polarised): 39 s on 16 vCPUs (Intel Xeon).", "PBEsol+U search for the lowest filling of the orbitals (32 atoms, 12 k-points, spin-polarised, light settings): 4.9 min on 4 vCPUs (Intel Xeon).", "PBEsol+U relaxation (32 atoms, 36 k-points, spin-polarised, 6 steps): 16 s on 16 vCPUs (Intel Xeon).", "PBEsol+U single point with band energies, 2 runs (32 atoms, 108 k-points, spin-polarised): 46 s (bands at 27 k-points) and 56 s (bands at 70 k-points) on 16 vCPUs (Intel Xeon).", "PBEsol+U DFPT Γ-point phonons, permittivity and Born charges with their ground state (32 atoms, 72 k-points, further k-points of its own for the field's response, spin-polarised): 12 min on 16 vCPUs (Intel Xeon).", "Together these used 34 vCPU-hours."]}}